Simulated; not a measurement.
{"formula": "Na2Mg2FeH8", "space_group": "Pbam", "property": "phonon spectrum", "method": {"name": "harmonic phonons by finite displacements in r²SCAN", "program": "The DFT code for the forces and phonopy 4.13 for the interpolation, with our own scripts for the force constants and sums", "known_error": "In our tests of r²SCAN on insulators without moments, the highest optical frequency at Γ, without any longitudinal shift, was typically 1.3% from the measured one (91 crystals) and the entropy at 298 K 1.2% (62), with nine in ten within about 6 and 4%, but one soft polar mode was 30% too low."}, "notes": ["The force constants are from frozen waves at 8 distinct wavevectors, on a superlattice that is at least 8 Å across.", "The LO–TO splitting is from Born charges and ε∞ found by perturbation theory with r²SCAN.", "On a superlattice under 10 Å across the displacements may be off by 5% or more, since it has few of the long waves on which they rest.", "The sums over the modes are given whether or not the crystal survives to each temperature, and leave out anharmonicity and thermal expansion.", "An instability between the calculated wavevectors could be missed, as could a weak one to a uniform strain.", "The Debye temperature is that of a Debye spectrum with the same mean frequency, and can lie far from the usual one, which rests on the sound waves.", "The dispersion's lines are in the reciprocal axes of the conventional cell, and run from Γ up to the wave that doubles the primitive cell. A point with * is interpolated, which is least sure for the lowest branches, and can make a real mode imaginary. At ζ = 0 the longitudinal modes have their shift for that direction. On a superlattice under 10 Å across, a low mode with * can be off by half or more, as one was in our test of HfVGe.", "Wavevectors q are in the reciprocal axes of the conventional cell.", "The remaining notes are on the crystal's structure and ground state.", "The gap in r²SCAN is typically 20 to 30% too narrow, by our tests."], "structure": {"cell": {"a": 5.243, "b": 10.894, "c": 4.435}, "sites": [["Na", "4g", 0.0007, 0.3598, 0], ["Mg", "4h", 0.0371, 0.129, 0.5], ["Fe", "2a", 0, 0, 0], ["H", "4g", 0.0336, 0.1454, 0], ["H", "4h", 0.1449, 0.7191, 0.5], ["H", "8i", 0.216, 0.9882, 0.2436]], "relaxed_in": "r²SCAN", "starting_structure": "a calculated one from the Materials Cloud three-dimensional crystals database, as copied in the data set Massive Atomic Diversity"}, "values": {"has_imaginary_modes": false, "highest_frequency_cm-1": 1860, "optical_frequencies_at_gamma_cm-1": [92, 105, 107, 113, 117, 143, 151, 151, 158, 159, 162, 170, 198, 200, 206, 206, 221, 222, 229, 246, 267, 286, 287, 292, 315, 355, 361, 395, 411, 415, 426, 492, 501, 596, 602, 621, 628, 667, 700, 711, 712, 799, 802, 809, 832, 847, 857, 886, 887, 933, 937, 942, 943, 986, 993, 1031, 1032, 1095, 1095, 1290, 1293, 1417, 1489, 1647, 1657, 1658, 1686, 1754, 1759, 1766, 1766, 1766, 1767, 1841, 1841], "frequencies_at_zone_boundary_cm-1": {"q = (0, 1/2, 0)": [54, 54, 68, 68, 95, 95, 113, 113, 145, 145, 154, 154, 155, 155, 192, 192, 200, 200, 212, 212, 226, 226, 275, 275, 286, 286, 325, 325, 358, 358, 404, 404, 420, 420, 497, 497, 599, 599, 623, 623, 685, 685, 712, 712, 802, 802, 839, 839, 850, 850, 890, 890, 935, 935, 942, 942, 990, 990, 1032, 1032, 1095, 1095, 1291, 1291, 1489, 1489, 1657, 1657, 1691, 1691, 1757, 1757, 1766, 1766, 1766, 1766, 1841, 1841], "q = (1/2, 1/2, 0)": [100, 100, 102, 102, 125, 125, 127, 127, 134, 134, 148, 148, 174, 174, 174, 174, 211, 211, 221, 221, 225, 225, 257, 257, 286, 286, 306, 306, 334, 334, 405, 405, 426, 426, 614, 614, 644, 644, 673, 673, 705, 705, 723, 723, 736, 736, 799, 799, 839, 839, 887, 887, 937, 937, 938, 938, 989, 989, 1031, 1031, 1093, 1093, 1366, 1366, 1419, 1419, 1635, 1635, 1663, 1663, 1752, 1752, 1780, 1780, 1795, 1795, 1836, 1836], "q = (0, 0, 1/2)": [101, 103, 112, 117, 120, 124, 130, 135, 155, 157, 164, 166, 179, 182, 194, 199, 201, 207, 209, 236, 255, 259, 260, 264, 270, 274, 288, 317, 323, 367, 371, 383, 447, 478, 490, 520, 615, 637, 702, 715, 724, 738, 739, 805, 806, 807, 822, 823, 840, 844, 858, 860, 925, 927, 957, 958, 966, 967, 987, 994, 1054, 1056, 1291, 1291, 1426, 1427, 1637, 1639, 1639, 1655, 1743, 1746, 1782, 1786, 1786, 1787, 1846, 1846], "q = (1/2, 0, 1/2)": [101, 101, 105, 105, 137, 137, 147, 147, 152, 152, 163, 163, 176, 176, 192, 192, 201, 201, 242, 242, 250, 250, 265, 265, 266, 266, 298, 298, 338, 338, 388, 388, 478, 478, 668, 668, 691, 691, 713, 713, 717, 717, 731, 731, 769, 769, 821, 821, 842, 842, 859, 859, 925, 925, 957, 957, 960, 960, 986, 986, 1049, 1049, 1372, 1372, 1373, 1373, 1645, 1645, 1663, 1663, 1743, 1743, 1760, 1760, 1780, 1780, 1860, 1860], "q = (1/2, 1/2, 1/2)": [103, 103, 104, 104, 136, 136, 138, 138, 157, 157, 158, 158, 185, 185, 200, 200, 208, 208, 212, 212, 265, 265, 265, 265, 267, 267, 295, 295, 337, 337, 389, 389, 478, 478, 662, 662, 708, 708, 713, 713, 717, 717, 720, 720, 769, 769, 821, 821, 842, 842, 859, 859, 925, 925, 957, 957, 960, 960, 986, 986, 1049, 1049, 1372, 1372, 1372, 1372, 1645, 1645, 1663, 1663, 1743, 1743, 1760, 1760, 1781, 1781, 1860, 1860], "q = (1/2, 0, 0)": [104, 104, 107, 107, 118, 118, 131, 131, 131, 131, 148, 148, 169, 169, 177, 177, 206, 206, 217, 217, 225, 225, 275, 275, 286, 286, 298, 298, 335, 335, 405, 405, 426, 426, 613, 613, 646, 646, 672, 672, 704, 704, 724, 724, 736, 736, 799, 799, 839, 839, 887, 887, 937, 937, 938, 938, 989, 989, 1031, 1031, 1093, 1093, 1367, 1367, 1418, 1418, 1635, 1635, 1663, 1663, 1751, 1751, 1780, 1780, 1795, 1795, 1836, 1836], "q = (0, 1/2, 1/2)": [109, 109, 120, 120, 122, 122, 128, 128, 158, 158, 164, 164, 167, 167, 200, 200, 205, 205, 237, 237, 248, 248, 260, 260, 267, 267, 300, 300, 350, 350, 377, 377, 458, 458, 510, 510, 625, 625, 717, 717, 738, 738, 757, 757, 806, 806, 823, 823, 842, 842, 859, 859, 925, 925, 957, 957, 966, 966, 990, 990, 1054, 1054, 1291, 1291, 1426, 1426, 1639, 1639, 1647, 1647, 1745, 1745, 1784, 1784, 1787, 1787, 1846, 1846]}, "dispersion_cm-1": {"(ζ, 0, 0)": {"ζ = 0": [0, 0, 0, 92, 105, 107, 113, 117, 149, 151, 151, 158, 159, 162, 170, 199, 206, 206, 218, 222, 229, 240, 246, 267, 286, 287, 292, 315, 356, 361, 395, 411, 415, 426, 501, 586, 596, 602, 621, 628, 667, 700, 712, 713, 799, 802, 809, 832, 847, 857, 886, 887, 933, 937, 942, 943, 986, 993, 1031, 1032, 1095, 1095, 1293, 1358, 1417, 1489, 1647, 1657, 1658, 1688, 1754, 1759, 1766, 1767, 1767, 1790, 1841, 1841], "ζ = 1/4*": [57, 57, 92, 110, 110, 113, 118, 126, 142, 145, 146, 150, 159, 169, 177, 192, 197, 213, 217, 222, 228, 233, 255, 276, 285, 286, 286, 322, 328, 355, 399, 410, 420, 427, 592, 605, 605, 629, 632, 645, 661, 692, 712, 714, 789, 799, 801, 820, 834, 844, 886, 887, 935, 937, 940, 940, 987, 992, 1031, 1032, 1094, 1094, 1319, 1376, 1404, 1465, 1645, 1645, 1651, 1679, 1751, 1754, 1774, 1774, 1782, 1793, 1839, 1839], "ζ = 1/2": [104, 104, 107, 107, 118, 118, 131, 131, 131, 131, 148, 148, 169, 169, 177, 177, 206, 206, 217, 217, 225, 225, 275, 275, 286, 286, 298, 298, 335, 335, 405, 405, 426, 426, 613, 613, 646, 646, 672, 672, 704, 704, 724, 724, 736, 736, 799, 799, 839, 839, 887, 887, 937, 937, 938, 938, 989, 989, 1031, 1031, 1093, 1093, 1367, 1367, 1418, 1418, 1635, 1635, 1663, 1663, 1751, 1751, 1780, 1780, 1795, 1795, 1836, 1836]}, "(0, ζ, 0)": {"ζ = 0": [0, 0, 0, 93, 105, 107, 113, 117, 143, 151, 151, 158, 159, 170, 176, 198, 199, 206, 207, 221, 222, 229, 246, 286, 287, 291, 315, 332, 355, 361, 395, 411, 415, 426, 492, 501, 596, 602, 621, 628, 667, 700, 711, 712, 799, 802, 832, 844, 847, 857, 886, 893, 933, 937, 942, 943, 986, 993, 1031, 1032, 1095, 1095, 1290, 1293, 1488, 1489, 1657, 1658, 1686, 1695, 1754, 1759, 1765, 1766, 1767, 1767, 1841, 1841], "ζ = 1/4*": [28, 36, 48, 78, 92, 112, 113, 130, 132, 147, 152, 155, 157, 165, 181, 199, 200, 207, 209, 213, 223, 228, 258, 286, 287, 287, 318, 330, 356, 361, 398, 409, 416, 424, 493, 500, 597, 601, 621, 626, 673, 696, 711, 712, 800, 802, 834, 845, 846, 855, 887, 892, 934, 936, 942, 942, 987, 992, 1031, 1032, 1095, 1095, 1290, 1292, 1488, 1489, 1657, 1658, 1688, 1694, 1755, 1758, 1766, 1766, 1767, 1767, 1841, 1841], "ζ = 1/2": [54, 54, 68, 68, 95, 95, 113, 113, 145, 145, 154, 154, 155, 155, 192, 192, 200, 200, 212, 212, 226, 226, 275, 275, 286, 286, 325, 325, 358, 358, 404, 404, 420, 420, 497, 497, 599, 599, 623, 623, 685, 685, 712, 712, 802, 802, 839, 839, 850, 850, 890, 890, 935, 935, 942, 942, 990, 990, 1032, 1032, 1095, 1095, 1291, 1291, 1489, 1489, 1657, 1657, 1691, 1691, 1757, 1757, 1766, 1766, 1766, 1766, 1841, 1841]}, "(0, 0, ζ)": {"ζ = 0": [0, 0, 0, 92, 105, 107, 113, 117, 143, 151, 158, 159, 162, 170, 179, 198, 199, 206, 206, 221, 222, 229, 246, 267, 286, 292, 315, 355, 361, 362, 395, 411, 415, 426, 492, 501, 596, 602, 621, 628, 700, 711, 712, 745, 799, 808, 809, 832, 857, 867, 886, 887, 933, 937, 942, 943, 986, 993, 1031, 1032, 1095, 1095, 1290, 1293, 1417, 1489, 1647, 1657, 1686, 1713, 1754, 1759, 1765, 1766, 1767, 1767, 1841, 1841], "ζ = 1/4*": [70, 84, 98, 99, 118, 122, 124, 129, 138, 159, 161, 161, 166, 191, 193, 198, 204, 204, 208, 214, 237, 242, 242, 255, 276, 308, 314, 319, 332, 368, 398, 401, 427, 447, 495, 501, 620, 630, 659, 664, 706, 717, 719, 768, 807, 809, 819, 828, 842, 857, 877, 877, 929, 932, 952, 953, 984, 990, 1002, 1003, 1076, 1077, 1291, 1292, 1421, 1451, 1642, 1670, 1681, 1681, 1707, 1737, 1751, 1753, 1827, 1827, 1827, 1828], "ζ = 1/2": [101, 103, 112, 117, 120, 124, 130, 135, 155, 157, 164, 166, 179, 182, 194, 199, 201, 207, 209, 236, 255, 259, 260, 264, 270, 274, 288, 317, 323, 367, 371, 383, 447, 478, 490, 520, 615, 637, 702, 715, 724, 738, 739, 805, 806, 807, 822, 823, 840, 844, 858, 860, 925, 927, 957, 958, 966, 967, 987, 994, 1054, 1056, 1291, 1291, 1426, 1427, 1637, 1639, 1639, 1655, 1743, 1746, 1782, 1786, 1786, 1787, 1846, 1846]}}, "density_of_states": {"bin_width_cm-1": 100, "percent_of_modes": [2, 19, 13, 6, 4, 1, 6, 7, 9, 9, 4, 0, 1, 2, 2, 0, 5, 6, 4]}, "mean_frequency_cm-1": 734, "mean_frequency_by_element_cm-1": {"Na": 159, "Mg": 255, "Fe": 265, "H": 1056}, "debye_temperature_of_the_mean_frequency_K": 1408, "widest_gap_cm-1": 195, "branch_groups": [{"branches": 34, "range_cm-1": [0, 479], "kinetic_energy_percent": {"Na": 35, "Mg": 34, "Fe": 16, "H": 14}}, {"branches": 18, "range_cm-1": [490, 893], "kinetic_energy_percent": {"H": 97}}, {"branches": 8, "range_cm-1": [925, 1032], "kinetic_energy_percent": {"H": 99}}, {"branches": 2, "range_cm-1": [1049, 1095], "kinetic_energy_percent": {"H": 100}}, {"branches": 4, "range_cm-1": [1290, 1489], "kinetic_energy_percent": {"H": 99}}, {"branches": 12, "range_cm-1": [1635, 1860], "kinetic_energy_percent": {"H": 99}}], "zero_point_energy_meV_per_atom": 136.5, "vibrational_free_energy_meV_per_atom": {"50 K": 136, "100 K": 135, "200 K": 129, "298 K": 119, "600 K": 61, "1000 K": -61}, "vibrational_entropy_J_per_K_mol_atoms": {"50 K": 0.7, "100 K": 3.1, "200 K": 8.3, "298 K": 12.7, "600 K": 23.7, "1000 K": 34.2}, "isochoric_heat_capacity_J_per_K_mol_atoms": {"50 K": 1.9, "100 K": 5.4, "200 K": 9.7, "298 K": 12.7, "600 K": 18.7, "1000 K": 22.0}, "isochoric_specific_heat_at_298_K_J_per_g_K": 1.04, "mean_on_site_force_constant_N_per_m": {"Na": 39, "Mg": 113, "Fe": 492, "H": 79}, "rms_displacement_along_one_axis_at_298_K_Å": {"Na": 0.132, "Mg": 0.095, "Fe": 0.078, "H": 0.163}, "rms_displacement_along_one_axis_at_0_K_Å": {"Na": 0.071, "Mg": 0.057, "Fe": 0.042, "H": 0.143}, "rms_displacement_by_axis_at_298_K_Å": {"Na": {"a": 0.12, "b": 0.118, "c": 0.154}, "Mg": {"a": 0.106, "b": 0.088, "c": 0.089}, "Fe": {"a": 0.086, "b": 0.082, "c": 0.066}, "H": {"a": 0.167, "b": 0.163, "c": 0.159}}}, "ground_state": {"method": "r²SCAN", "program": "dft", "energy_above_hull_meV_per_atom": 0, "magnetic_order": "none"}, "notes_on_the_results": {"notes": ["The optical frequencies at Γ are without the shift of the longitudinal modes, which takes none above the highest.", "The zone's boundary is listed only where a wave doubles the cell. The softest mode there has 34% of its kinetic energy on Fe, 32% on Mg and 28% on Na, and moves the atoms mostly along a."]}, "run_times": {"this_property": ["r²SCAN single point (26 atoms, 96 k-points): 31 s on 4 vCPUs (AMD EPYC).", "r²SCAN single point, 106 runs: from 9 s (26 atoms, 96 k-points) to 27 s (52 atoms, 48 k-points) on 16 vCPUs (AMD EPYC), summing to 33 min.", "r²SCAN DFPT permittivity and Born charges with their ground state (26 atoms, 60 k-points, further k-points of its own for the field's response): 12 s on 16 vCPUs (AMD EPYC).", "phonopy, phonon spectrum and thermal properties from given force constants (26 atoms): 6 s on 4 vCPUs (AMD EPYC).", "phonopy, phonon density of states from given force constants (26 atoms): 3 s on 4 vCPUs (AMD EPYC).", "phonopy, phonon dispersion from given force constants (26 atoms): 3 s on 4 vCPUs (AMD EPYC).", "Together these used 8.9 vCPU-hours."]}}